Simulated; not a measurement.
{"formula": "RbF", "space_group": "Fm-3m", "property": "sound speeds, the Debye temperature, and rough estimates of the thermal conductivity", "method": {"name": "Christoffel's equation for sound, starting from the crystal as relaxed in revPBE", "program": "dft", "run_in": "revPBE", "by_quantity": ["Debye temperature, longitudinal speed of sound, transverse speed of sound: revPBE, from the elastic constants"], "in_general": "The elastic constants, from strained cells in the ground state's own method, give the speeds and the Debye temperature. Cahill's model gives the conductivity of a glass, and Slack's formula a rough one for the crystal, with no scattering calculated and the anharmonicity guessed from Poisson's ratio. In our test on 51 measured crystals, with r²SCAN's elastic constants, Slack's was typically off by a factor of 2.6, either way. The ground state's own program gives the stresses. Our own scripts fit the elastic constants to them, and apply the published formulas."}, "structure": {"cell": {"a": 5.891}, "sites": [["Rb", "4a", 0, 0, 0], ["F", "4b", 0.5, 0.5, 0.5]], "relaxed_in": "revPBE", "starting_structure": "a measured one from the Crystallography Open Database"}, "values": {"longitudinal_sound_speed_of_a_polycrystal_in_km/s": 3.17, "shear_sound_speed_of_a_polycrystal_in_km/s": 1.82, "Debye_mean_of_the_sound_speeds_in_km/s": 2.02, "highest_sound_speed_in_any_direction_in_km/s": 3.24, "lowest_sound_speed_in_any_direction_in_km/s": 1.76, "acoustic_impedance_of_a_polycrystal_in_MRayl": 10.8, "Debye_temperature_from_the_elastic_constants_in_K": 204, "least_lattice_thermal_conductivity_at_300_K_by_Cahill's_model_in_W/(m_K)": 0.42, "lattice_thermal_conductivity_at_300_K_by_Slack's_formula_in_W/(m_K)": 3.7}, "notes_on_the_results": {"notes": ["Sound, from the elastic constants by the DFT code's revPBE: in a polycrystal 3.17 km/s lengthwise and 1.82 in shear, from a bulk modulus of 19.3 GPa, a shear modulus of 11.2 GPa and a density of 3.39 g/cm³. Its acoustic impedance is 10.8 MRayl.", "The three waves' speeds in km/s are 3.24, 1.76 and 1.76 along a. Over all directions they range from 1.76 to 3.24.", "Debye temperature: 204 K, from a mean speed of 2.02 km/s, which is over the single crystal's directions and weights the slowest waves most.", "Cahill's model gives 0.42 W/(m K) at 300 K for the conductivity that its lattice would have as a glass, which is roughly the least that it could have.", "Slack's formula gives 3.7 W/(m K) at 300 K, for 2 atoms in the primitive cell and a Grüneisen parameter of 1.53, which is only guessed from Poisson's ratio, 0.26. No scattering of phonons was calculated."]}, "run_times": {"this_calculation": ["revPBE relaxation in a fixed cell for the elastic constants, 2 runs (2 atoms, 7×7×7 k-mesh, 1 step): 1 s each on 4 vCPUs (Intel Xeon)."]}}